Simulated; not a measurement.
{"formula": "TlBi2", "space_group": "P6/mmm", "property": "phonon-limited electrical resistivity", "method": {"name": "Harmonic phonons and their coupling to the electrons by linear response in PBEsol, with spin–orbit coupling, and then the Boltzmann equation, whose result our own script scales to the converged plasma energy", "program": "dft", "known_error": "In our tests on 16 heavy metals it gave 0.6 to 1.3 times the measured resistivities, and typically 0.85 times."}, "notes": ["The mesh of phonons stands for a supercell 11 Å wide. The electrons' smearing of 0.4 eV, with which the phonons were calculated, can hide a weak charge-density wave. For the sums over the Fermi surface, the phonons and their coupling were interpolated onto a much denser mesh.", "The resistivity that is given without an axis is the inverse of the conductivity's mean over directions, the mean free path is a mean too, and the plasma energy a root mean square.", "In our tests on 19 superconductors, which were without spin–orbit coupling, λ in PBEsol missed the value inferred from experiment by a factor of 1.4 on average.", "It's in PBEsol since we don't run r²SCAN's linear response with spin–orbit coupling."], "caution": "Some of these results are doubtful; see the notes after them.", "structure": {"cell": {"a": 5.666, "c": 3.369}, "sites": [["Tl", "1a", 0, 0, 0], ["Bi", "2d", "1/3", "2/3", 0.5]], "relaxed_in": "r²SCAN+rVV10", "starting_structure": "a calculated one from the Materials Project"}, "values": {"resistivity_300K_microohm_cm": 46, "resistivity_by_axis_300K_microohm_cm": {"a": 49, "c": 40}, "resistivity_rise_300K_percent_per_K": 0.34, "resistivity_77K_microohm_cm": 11, "resistivity_of_8nm_wire_along_best_of_three_axes_300K_microohm_cm": 47, "current_weighted_mean_free_path_300K_nm": 2.9, "drude_lifetime_300K_fs": 2.7, "electronic_thermal_conductivity_by_wiedemann_franz_300K_W_per_m_K": 16, "plasma_energy_eV": 6.3, "plasma_energy_by_axis_eV": {"a": 6.0, "c": 6.9}, "root_mean_square_fermi_speed_1e6_m_per_s": 0.96, "states_of_both_spins_at_fermi_level_per_eV_per_atom": 0.51, "electron_phonon_coupling_lambda": 1.56, "transport_electron_phonon_coupling": 1.6, "phonon_energy_below_which_half_of_the_transport_coupling_lies_meV": 4.3, "phonon_energy_below_which_half_of_the_resistivity_at_77K_lies_meV": 4.2}, "measured": ["Measured: electron–phonon coupling constant 1.63 (tunnelling, quoted from Dynes).", "Measured: electron–phonon coupling constant 1.63 (tunnelling).", "Measured: resistivity 103.7 μΩ cm (hexagonal AlB2-type, ceramic, 300 K, four-probe resistivity)."], "ground_state": {"method": "r²SCAN+rVV10", "program": "dft", "energy_above_hull_meV_per_atom": 18, "magnetic_order": "none"}, "notes_on_the_results": {"notes": ["A separate calculation in r²SCAN, without spin–orbit coupling, found an imaginary harmonic phonon, of 2.3i meV. So the crystal may distort, or its softest phonons may depend much on the method or the meshes, and these values may be well off.", "The values aren't for the structure given, but for the one to which it relaxes again in PBEsol without dispersion forces or spin–orbit coupling, where its volume is 2.2% smaller.", "In μΩ cm, the resistivity is 1207 times the transport coupling, λ_tr, over the square of the plasma energy in eV, times 1.00 for how fully 300 K excites the phonons, and times 0.96 for the rest: the current favours the states that scatter least, and the bands change within kT of the Fermi level. The rise with temperature and the value at 77 K are by Ziman's formula, which at 77 K lay 10 to 80% above the full Boltzmann equation in our tests.", "The mean free path is so short that a real crystal's resistivity would begin to saturate, below the value given. The wire is a square one along c, the best of three directions at right angles, whose walls scatter every electron diffusely. Wires in other directions may differ: in our two tests on cubic metals, they gave up to 7% more in NiAl, and about twice as much in ReO₃.", "The mean free path isn't scaled to the converged plasma energy, and its convergence with the mesh for the Fermi surface wasn't checked. With an eighth of the points on the mesh for the Fermi surface, the resistivity comes out within 1%, and the wire's differs by 1%. The full mesh's density of states is within 3% of the converged one. The phonons' own mesh wasn't refined. Correcting the interpolated phonons on a finer mesh of k-points moves λ by an estimated 16%, so it is rougher than usual.", "Its λ is over 1.3, and one so large is often overstated. In our test, three compounds with one got about two to three times the λ that measurements give. The resistivity rises with λ."]}, "run_times": {"this_property": ["PBEsol single point (3 atoms, 112 k-points): 2 s on 4 vCPUs (AMD EPYC 9R45).", "PBEsol relaxation, 2 runs (3 atoms): 5 s (539 k-points, 6 steps) and 11 s (2,880 k-points, 5 steps) on 4 vCPUs (AMD EPYC 9R45).", "PBEsol+SOC DFPT electron–phonon coupling with its ground state, Boltzmann resistivity and Eliashberg equations (3 atoms, 432 k-points, 16-point q-mesh, 8,192-point fine k- and q-mesh): 7.4 min on 60 vCPUs (AMD EPYC).", "Together these used 7.4 vCPU-hours."]}}